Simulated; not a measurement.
{"formula": "La6Co2In", "space_group": "C2/m", "property": "plasma frequency and Fermi velocity", "method": {"name": "r²SCAN", "program": "The DFT code and BoltzTraP2 26.3.1", "known_error": "In our tests on 28 metals, its plasma frequencies missed the measured ones by 13% in the median and were mostly too high, most of all in the magnets Fe and FeSn, at 1.7 and 2.6 times the measured."}, "notes": ["BoltzTraP2 interpolated the bands from 1675 irreducible k-points. The sums over the Fermi surface are at 300 K, without spin–orbit coupling. The plasma frequency is Drude's, unscreened. All electrons are taken to have one mean free path λ, which isn't calculated. Correlations that make electrons heavier are left out.", "The remaining notes are on the crystal's structure and ground state.", "r²SCAN puts the magnetic metals Cr, Fe and Co too low in energy beside many of their compounds, so one that has been made can seem unstable, most of all where that element is among its competing phases."], "caution": "The crystal's structure or ground state is in some doubt; see the notes after the results.", "structure": {"cell": {"a": 11.223, "b": 4.997, "c": 9.185, "beta": 96.26}, "sites": [["La", "4i", 0.0994, 0, 0.3706], ["La", "4i", 0.2945, 0, 0.8805], ["La", "4i", 0.3978, 0, 0.32], ["Co", "4i", 0.255, 0, 0.6268], ["In", "2a", 0, 0, 0]], "relaxed_in": "r²SCAN", "starting_structure": "a calculated one from the Alexandria database"}, "values": {"plasma_frequency_eV": 2.68, "rms_fermi_velocity_1e5_m_per_s": 3.46, "resistivity_times_mean_free_path_1e-16_ohm_m2": 25.4, "lowest_plasma_frequency_eV": 2.36, "highest_plasma_frequency_eV": 2.99, "resistivity_times_mean_free_path_along_best_axis_1e-16_ohm_m2": 22.3, "resistivity_times_mean_free_path_along_worst_axis_1e-16_ohm_m2": 30.3}, "ground_state": {"method": "r²SCAN", "program": "dft", "energy_above_hull_meV_per_atom": 65, "magnetic_order": "none"}, "notes_on_the_results": {"notes": ["The plasma frequency is 2.99 eV at 20° from the normal to the ab plane, 2.65 along b and 2.36 at 16° from [10−1], with a root mean square of 2.68. On their own k-mesh, these sums have 0.65 states per eV and atom at the Fermi level.", "The resistivity times λ is 22.3 × 10⁻¹⁶ Ω m² at 22° from [101], 24.9 along b and 30.3 at 10° from [10−1], with a harmonic mean of 25.4.", "The remaining notes are on the crystal's structure and ground state.", "Another structure of this formula, one built by analogy with a form of Sm₆Co₂In, in space group Immm, lies 22 meV per atom below the crystal."]}, "run_times": {"this_property": ["r²SCAN single point with band energies, 7 runs (9 atoms, 200 k-points): from 17 s (bands at 86 k-points) to 1.9 min (bands at 1,675 k-points) on 16 vCPUs, summing to 4.5 min.", "BoltzTraP2, band interpolation and Boltzmann transport, 4 runs (9 atoms, 7 bands): from 3 s (86 irreducible k-points) to 13 s (1,675 irreducible k-points) on 4 vCPUs (AMD EPYC), summing to 23 s.", "Together these used 74 vCPU-minutes."]}}